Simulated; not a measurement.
{"formula": "AuIn5Te8", "space_group": "C2", "property": "spin–orbit splittings at the band edges", "method": {"name": "r²SCAN with spin–orbit coupling", "program": "dft", "known_error": "In our tests on 11 semiconductors with no atom heavier than tellurium, r²SCAN's split-off energies were typically 5% under the measured ones (in Carrier and Wei, arXiv:cond-mat/0403409), while its gaps are usually too narrow, and its spin splittings have had only one test against measurement (Sakano et al., arXiv:1205.3005)."}, "notes": ["The bands, and so the gap, were made self-consistent with spin–orbit coupling, with no atom moved.", "Coordinates of k are in the reciprocal axes of the conventional cell.", "The remaining notes are on the crystal's structure and ground state.", "The ground state's two gaps alone don't show whether spin–orbit coupling has inverted the bands.", "Without spin–orbit coupling, a narrow gap in r²SCAN+rVV10 of a compound of Sb, Te, Hg or Tl can be too wide as well as too narrow.", "With spin–orbit coupling a gap in r²SCAN+rVV10 is usually too narrow, unless the bands are inverted, so it needn't be nearer the real one than the gap without."], "caution": "Some of these results are doubtful; see the notes after them.", "values": {"r²SCAN_gap_without_the_coupling_eV": 0.39, "r²SCAN_gap_with_the_coupling_eV": 0.26, "valence_top_at": "near k = (0, 0.02, 0)", "conduction_bottom_at": "Γ", "valence_spin_splitting_meV": 5, "valence_spin_splitting_coefficient_α_eV_Å": 0.21, "conduction_spin_splitting_meV": 0, "conduction_spin_splitting_coefficient_α_eV_Å": 0.27}, "measured": ["Measured on AuIn5Te8 (alloy, P-42c): band gap 0.77 eV (UV-vis absorption)."], "structure": {"cell": {"a": 8.832, "b": 12.441, "c": 8.834, "beta": 90.15}, "sites": [["Au", "2a", 0, 0, 0], ["In", "2a", 0, 0.485, 0], ["In", "2b", 0, 0.0086, 0.5], ["In", "2b", 0, 0.4952, 0.5], ["In", "4c", 0.2367, 0.2466, 0.2431], ["Te", "4c", 0.0194, 0.6331, 0.2474], ["Te", "4c", 0.034, 0.1334, 0.7575], ["Te", "4c", 0.2396, 0.8619, 0.0261], ["Te", "4c", 0.2453, 0.8603, 0.4751]], "relaxed_in": "r²SCAN+rVV10", "starting_structure": "a guess, made by putting other elements into another crystal's structure, and relaxing or resizing it with learned potentials"}, "ground_state": {"method": "r²SCAN+rVV10", "program": "dft", "energy_above_hull_meV_per_atom": 0, "magnetic_order": "none"}, "notes_on_the_results": {"notes": ["In so narrow a gap the coupling may have inverted the bands, which this calculation doesn't check.", "r²SCAN's gap with the coupling, 0.26 eV, is well under HSE06's with spin–orbit coupling, 0.54, which can make the spin splittings many times too large.", "Without the coupling, the valence edge at Γ has three levels within 287 meV. With it, the second pair of levels there lies 139 meV lower than the first, and the third 593 meV lower. The closest fit to one threefold level has a split-off energy of 478 meV. That doesn't count as a value, since the coupling may have carried them past the other edge.", "Without the coupling, the conduction edge isn't a threefold level that lies clear of the other bands, so it gets no split-off energy.", "Spins at the valence edge: the band's two branches lie 4.5 meV apart. The edge lies 0.011 Å⁻¹ from Γ, where time reversal makes them meet, and 1.2 meV higher than the band there. Near Γ they part by 2αk, with a linear coefficient α of 0.21 eV Å along [0 1 0] and next to nothing across it. The spins keep mostly to one axis, along [0 1 0]. Their component along it makes up 99% of their squared length, with each direction of k weighted by its splitting squared. Rashba's pattern makes up 0% of the spins' squared length, with the same weights.", "Spins at the conduction edge: the band's two branches lie within 1 meV of each other. Near Γ they part by 2αk, with a linear coefficient α of 0.27 eV Å roughly along [1 0 3] and next to nothing across it. The spins keep mostly to one axis, roughly along [1 0 0]. Their component along it makes up 96% of their squared length, with each direction of k weighted by its splitting squared. Rashba's pattern makes up 33% of the spins' squared length, with the same weights."]}, "run_times": {"this_property": ["r²SCAN single point, 2 runs (14 atoms): 23 s (3×3×3 k-mesh) and 41 s (72 k-points) on 4 vCPUs (AMD EPYC).", "r²SCAN single point with band energies, 2 runs (14 atoms, 48 k-points): 16 s (bands at 15 k-points) and 29 s (bands at 87 k-points) on 16 vCPUs (AMD EPYC).", "r²SCAN single point with band energies (14 atoms, 48 k-points, bands at 5 k-points): 36 s on 4 vCPUs (AMD EPYC).", "r²SCAN+SOC single point with band energies (14 atoms, 36 k-points, with a search for the band edges over many further k-points): 99 s on 16 vCPUs (AMD EPYC).", "Together these used 45 vCPU-minutes."]}}